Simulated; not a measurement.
{"formula": "Tl2Sr(SeO4)2", "space_group": "R-3m", "property": "effective masses", "method": {"name": "r²SCAN without spin–orbit coupling or phonons, as the bare bands' conductivity masses, averaged over each edge's carriers at 300 K", "program": "The DFT code and BoltzTraP2 26.3.1", "known_error": "We have no test on bands as narrow as its holes', whose masses depend strongly on the functional, and whose real carriers often hop as small polarons, while in our tests the electrons' masses of 12 semiconductors were 8% off HSE06's."}, "notes": ["A carrier's mass is the harmonic mean over directions.", "The distance to the next band is the least at one k-point, among the states within 0.1 eV of the edge.", "Spin–orbit coupling on its heavy atoms can change the masses markedly.", "Coordinates of k are in the reciprocal axes of the conventional cell.", "The remaining notes are on the crystal's structure and ground state.", "The gap in r²SCAN is typically 20 to 30% too narrow, by our tests."], "structure": {"cell": {"a": 5.749, "c": 22.287}, "sites": [["Tl", "6c", 0, 0, 0.2017], ["Sr", "3a", 0, 0, 0], ["Se", "6c", 0, 0, 0.3954], ["O", "6c", 0, 0, 0.3216], ["O", "18h", 0.1566, 0.8434, 0.5802]], "relaxed_in": "r²SCAN", "starting_structure": "a calculated one from the Materials Cloud three-dimensional crystals database, as copied in the data set Massive Atomic Diversity"}, "values": {"electron_mass_mₑ": 0.66, "electron_masses_by_direction_mₑ": {"in the ab plane": 1.1, "along c": 0.38}, "electron_density_of_states_mass_mₑ": 0.74, "effective_density_of_conduction_states_at_300_K_per_cm3": 1.6e+19, "conduction_bottom_at": "zone-boundary point k = (0, 0, 1.5)", "distance_to_the_next_conduction_band_eV": 0.7, "hole_mass_mₑ": 4.2, "hole_masses_by_direction_mₑ": {"in the ab plane": 4.8, "along c": 3.3}, "hole_density_of_states_mass_mₑ": 13, "effective_density_of_valence_states_at_300_K_per_cm3": 1.2e+21, "valence_top_at": "zone-boundary point k = (0, 0.5, 1)", "distance_to_the_next_valence_band_eV": 0.0}, "ground_state": {"method": "r²SCAN", "program": "dft", "energy_above_hull_meV_per_atom": 0, "magnetic_order": "none"}, "run_times": {"this_property": ["r²SCAN single point with band energies, 2 runs (13 atoms, 49 k-points): 10 s (bands at 32 k-points) and 10 s (bands at 41 k-points) on 4 vCPUs (AMD EPYC).", "r²SCAN single point with band energies, 4 runs (13 atoms, 49 k-points): from 14 s (bands at 215 k-points) to 18 s (bands at 320 k-points) on 16 vCPUs (AMD EPYC), summing to 62 s.", "BoltzTraP2, band interpolation and Boltzmann transport (13 atoms, 6 bands, 516 irreducible k-points): 17 s on 4 vCPUs (Intel Xeon).", "Together these used 19 vCPU-minutes."]}}